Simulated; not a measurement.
{"formula": "Na2V3O5(PO4)2", "space_group": "Pccn", "property": "magnetic ground state among collinear orders", "method": {"name": "r²SCAN+U (U = 1 eV on V)", "program": "dft", "known_error": "On oxides and halides with a U in our tests, it told rightly whether a magnet has a net moment or is an antiferromagnet in 158 of 184, missed measured ordered moments by 0.3 μB on average, and gave an order to 10 of 11 that really have none. Its competing phases and elements may have used any of our builds. Put on one zero, their energies agreed within 0.13 meV per atom in nine of ten, but about one magnetic run in fifty ended in another state."}, "notes": ["The moments are spins alone, and a site's is that within a sphere whose radius is about 0.4 of its atom's shortest bond.", "A label such as V1 counts that element's sites, in the structure's order.", "A U can give moments to a compound with one d electron that really has none, as it does the metal SrVO₃, and VO₂, whose ions really pair."], "caution": "Some of these results are doubtful; see the notes after them.", "values": {"magnetic_order": "ferromagnetic", "kind_of_order_is_decided_in_this_method": false, "net_moment_μB_per_formula_unit": 1.0, "magnetisation_T": 0.046, "site_moments_μB": {"V1": 0.62, "V2": 0.1, "O1": -0.1, "O5": -0.06}, "list_of_orders": [{"order": "parallel spins", "energy_meV_per_magnetic_atom": 0}, {"order": "spins opposed in none of the V1–V1 pairs at 4.15 Å and half at 7.95 Å", "energy_meV_per_magnetic_atom": 0.1}, {"order": "spins opposed in none of the V1–V1 pairs at 4.15 Å and all at 7.95 Å", "energy_meV_per_magnetic_atom": 0.2}, {"order": "spins opposed in half of the V1–V1 pairs at 4.15 Å and all at 7.95 Å", "energy_meV_per_magnetic_atom": 0.3}, {"order": "spins opposed in all of the V1–V1 pairs at 4.15 Å and none at 7.95 Å", "energy_meV_per_magnetic_atom": 0.5}]}, "structure": {"cell": {"a": 10.24, "b": 12.001, "c": 8.292}, "sites": [["Na", "8e", 0.2194, 0.5371, 0.1042], ["V", "4c", 0.25, 0.25, 0.0616], ["V", "8e", 0.0207, 0.6344, 0.7572], ["P", "8e", 0.0117, 0.6196, 0.3702], ["O", "4c", 0.25, 0.25, 0.3681], ["O", "8e", 0.059, 0.7079, 0.2491], ["O", "8e", 0.0603, 0.5074, 0.3032], ["O", "8e", 0.0781, 0.6391, 0.5352], ["O", "8e", 0.102, 0.1565, 0.6075], ["O", "8e", 0.1372, 0.1193, 0.1112], ["O", "8e", 0.1461, 0.5878, 0.8511]], "relaxed_in": "r²SCAN+U (U = 1 eV on V)", "starting_structure": "a calculated one from the Materials Project"}, "ground_state": {"method": "r²SCAN+U", "program": "dft", "energy_above_hull_meV_per_atom": 0}, "notes_on_the_results": {"notes": ["By their coarse meshes of k-points, the list's energies can be several meV off.", "The lowest orders that were compared lie within 1 meV per magnetic atom of each other, so in this method the crystal would order only below about 10 K, if at all, unless other pairs of spins couple more strongly.", "The magnetic order is undecided, since the lowest states are too close to rank with confidence. One of them has opposed spins and no net moment, and the values are for another.", "This is the lowest state found from ten collinear starts. The list's distances and energies, per magnetic atom, are from rougher runs with fewer k-points, on the structure relaxed from parallel spins. The gap depends on the order: in r²SCAN+U and on the same k-points, another state, with opposed spins and no net moment, has a gap that is 0.08 eV wider. The list leaves out further states, from +0.3 up. The atoms that count as magnetic here are 1/3 of the V.", "The electrons with a U may settle in several states, and this is the lowest that a search found in this cell."]}}